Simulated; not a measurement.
{"formula": "FeP3O11", "space_group": "C2/c", "property": "band gap and magnetic moments under pressure", "method": {"name": "r²SCAN+U (U = 2.5 eV on Fe), from cells of slightly less and more volume with the shape and atoms relaxed, at 0 K", "program": "dft", "known_error": "In our tests of r²SCAN on nine mostly stiff crystals without moments, the gap's dE/d ln V was on average 1.0 eV from the measured one and its dE/dP 7 meV per GPa, though a soft crystal's error per GPa can be many times that, and those tests say nothing of a magnet's slopes."}, "notes": ["The remaining notes are on the crystal's structure and ground state.", "In our tests on oxides, the gap in r²SCAN with a U missed measured ones by 0.5 eV on average, and was about as often too wide as too narrow.", "r²SCAN+U can choose the wrong magnetic order, or give one to a crystal that really has none."], "caution": "Some of these results are doubtful; see the notes after them.", "values": {"gap_slope_with_pressure_meV_per_GPa": 47.4, "gap_slope_with_log_volume_eV": -0.62, "least_direct_gap_slope_with_log_volume_eV": -0.62, "log_moment_slope_with_log_volume": 0.0, "hydrostatic_bulk_modulus_GPa": 13.1}, "structure": {"cell": {"a": 12.138, "b": 7.691, "c": 9.077, "beta": 108.86}, "sites": [["Fe", "4c", 0.25, 0.25, 0], ["P", "4e", 0, 0.6806, 0.25], ["P", "8f", 0.1651, 0.4097, 0.2941], ["O", "4e", 0, 0.1815, 0.25], ["O", "8f", 0.0775, 0.4506, 0.686], ["O", "8f", 0.0781, 0.2224, 0.8858], ["O", "8f", 0.083, 0.29, 0.3632], ["O", "8f", 0.2179, 0.3085, 0.1955], ["O", "8f", 0.241, 0.5023, 0.9379]], "relaxed_in": "r²SCAN+U (U = 2.5 eV on Fe)", "starting_structure": "a calculated one from the Alexandria database"}, "ground_state": {"method": "r²SCAN+U", "program": "dft", "energy_above_hull_meV_per_atom": 129, "band_gap_eV": 2.67, "magnetic_order": "antiferromagnetic"}, "notes_on_the_results": {"notes": ["With 2% less and more volume (steps of 0.02 in ln V), and the shape and atoms relaxed, in the same magnetic order, the pressure changes by +0.28 and −0.24 GPa, which is a bulk modulus of 13.1 GPa. Each 1% of volume changes a by 0.09%, b by 0.59% and c by 0.36%, and the angles too.", "The r²SCAN+U gap changes by +12 meV when squeezed and by −13 meV when stretched, so dE/d ln V is −0.62 eV and dE/dP is 47.4 meV per GPa.", "The gap stays direct, so the least direct gap has nearly the same slope.", "The integral of the spin density's size, which is 0.33 μB per atom, changes by 0.00% when squeezed and by 0.00% when stretched, so d ln m/d ln V is 0.00.", "A slope of under 1 eV in the volume is within the method's error, so even its sign is unsure."]}, "run_times": {"this_property": ["r²SCAN+U relaxation in a fixed cell, 7 runs (30 atoms, 108 k-points, spin-polarised): from 54 s (4 steps) to 3.2 min (6 steps) on 16 vCPUs, summing to 11 min.", "r²SCAN+U single point with band energies, 3 runs (30 atoms, 108 k-points, bands at 53 k-points, spin-polarised): 37 s to 1.8 min each on 16 vCPUs, summing to 3.2 min.", "Together these used 3.7 vCPU-hours."]}}